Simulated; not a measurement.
{"pair": "Si–Bi", "atomic_numbers": [14, 83], "series": ["Short-range repulsion between Si and another atom", "Short-range repulsion between Bi and another atom"], "about": "The energy of two neutral atoms as they're pushed together, over that of the separate atoms in the same method. It sets how an ion scatters and slows in plasma etching, sputtering and implantation. Each value is that of the lowest electronic state found with the nuclei at rest. A real collision can be too fast to stay in that state, and can eject electrons, and in a solid the neighbours change the last few eV.", "method": "All-electron calculations in PySCF, spin-unrestricted, with scalar relativity (spin-free X2C), Gaussian nuclei, density fitting and no spin–orbit coupling. The basis is Dyall's uncontracted all-electron triple-zeta one, to which we added even-tempered diffuse functions, and d and f functions in its gaps. It has no counterpoise correction. Of the functionals, r²SCAN is the main one, and only ωB97M-V has a term for dispersion.", "search": "At each distance r²SCAN searched the spins and the numbers of filled σ, π, δ and φ orbitals, in the like double-zeta basis, with real orbitals and the symmetry C2v. It moved one electron at a time, tried the neighbouring distances' configurations and orbitals, and tried opposite spins on the two atoms. The other methods ranked up to twelve of its configurations within 2 eV of its lowest, in that basis. Its own lowest few and each of theirs were then run in the triple-zeta basis, where each method gives its lowest. They all start from r²SCAN's orbitals, so they can miss a state that it puts higher or lacks, as where Hartree–Fock would part the two spins further, or slide into another of the same symmetry. No solution's stability was tested, so one may be a saddle point, and too high. For each free atom, up to eight within 2 eV were run in every method. A d-block atom was also run from every high-spin filling of its s and d orbitals, and of their hybrids. Under about 100 eV, Hartree–Fock then made a like search of its own for the pair, and gives the lower of its two results. MP2 and CCSD(T) weren't run on that search's states.", "correlated_methods": "CCSD(T) is unrestricted MP2 in the triple-zeta basis, plus the difference between CCSD(T) and MP2 in the double-zeta one, without its highest empty orbitals. For the pair it's the lowest over the configurations that are lowest in r²SCAN, ωB97M-V or MP2. A run with an amplitude over 0.6 has broken down, and isn't counted, for the pair or for an atom. CCSD(T) also needs the same Hartree–Fock determinant in both bases. So under 100 eV it isn't given where a jump in the difference between their MP2 correlation energies suggests otherwise, as at about 0.2% of points. MP2 and CCSD(T) correlate the outer 19 of the 97 electrons, and are given only at distances where a gap still lies between those and the rest. In MP2 tests of four heavy pairs that freeze shallow shells, that raised the repulsion by up to 4% at 20 to 110 eV, and by up to 16% at a few eV.", "formulas": "ZBL, Kr–C and Molière aren't calculations of this pair. They're the general screened Coulomb formulas that simulators of sputtering and implantation use, with the last two on Firsov's screening length, as in SDTrimSP's manual (Mutzke et al., report IPP 2019-02).", "numerical_checks": "A sample of 89 pairs was searched again, about twice as widely. Atoms with open d shells are the hardest to search, and there is one such atom in 39 of those pairs, and two in 14. Of the sample's 1845 distances, the second search was over 0.05 eV lower at 5 (at worst by 0.08 eV, for Mg–La at 2.2 Å, or 4% of its energy of 2.11 eV), and the first at 4 (at worst by 0.12 eV, for Br–Zr at 2 Å, or 7.1% of its energy of -1.67 eV). At 24 test geometries of 12 pairs, a much finer grid, exact integrals on the same density, and dropping fewer nearly dependent functions each moved r²SCAN's repulsion by at most 0.004 eV, and at most 0.7%.", "lab_check": "This sort of pair hasn't been checked against measurements, which we have only for pairs of noble gases. Pairs of noble gases missed our check against 26 curves of 14 pairs, which were fitted to the scattering of fast beams between 1954 and 1974, and mostly come from one review (Leonas, Sov. Phys. Usp. 15, 266 (1973)). At the middles of those curves, from 0.4 to 78 eV, r²SCAN's closest approach is off by a mean 5.4% (the mark was 5%, the signed mean is +3.7% and the worst 13%), CCSD(T)'s by 5.4% and the ZBL formula's by 9.7%. In its changes between pairs, of a mean 0.61 Å, r²SCAN is off by 21% (the mark was a third), with the right sign in 219 of the 222 over 0.1 Å.", "doubts": ["All the methods lack spin–orbit coupling, which is strong in Bi. In rough tests of six pairs with W, Pt, Pb or Bi (smeared r²SCAN without spin, in the double-zeta basis), it raised the repulsion by 8 to 48% at 2 to 5 eV, and moved it by up to 5% near 35 eV, and by at most 0.6% over 200 eV. So the last few eV are probably too low, and the free atom's spin needn't be the real one's."], "free_atoms_in_r²SCAN": {"Si": {"spin": 2, "highest_filled_level_eV": -4.9}, "Bi": {"spin": 3, "highest_filled_level_eV": -5.56}}, "energies_eV": [{"distance_Å": 0.25, "r²SCAN": 10799.8, "LDA": 10780.2, "PBE0": 10795.7, "ωB97M-V": 10799.4, "Hartree–Fock": 10812.8, "ZBL": 11514.3, "Kr–C": 10659.9, "Molière": 10829.4}, {"distance_Å": 0.3, "r²SCAN": 6952.0, "LDA": 6935.1, "PBE0": 6948.6, "ωB97M-V": 6952.0, "Hartree–Fock": 6962.9, "ZBL": 7415.6, "Kr–C": 6853.4, "Molière": 7256.5}, {"distance_Å": 0.35, "r²SCAN": 4707.4, "LDA": 4692.2, "PBE0": 4704.5, "ωB97M-V": 4707.7, "Hartree–Fock": 4718.1, "ZBL": 4988.7, "Kr–C": 4592.5, "Molière": 5084.5}, {"distance_Å": 0.4, "r²SCAN": 3295.1, "LDA": 3281.7, "PBE0": 3292.7, "ωB97M-V": 3295.6, "Hartree–Fock": 3304.9, "ZBL": 3472.3, "Kr–C": 3177.3, "Molière": 3674.4}, {"distance_Å": 0.45, "r²SCAN": 2357.0, "LDA": 2346.0, "PBE0": 2355.1, "ωB97M-V": 2357.6, "Hartree–Fock": 2364.9, "ZBL": 2483.7, "Kr–C": 2255.5, "Molière": 2714.5}, {"distance_Å": 0.5, "r²SCAN": 1722.5, "LDA": 1713.0, "PBE0": 1720.9, "ωB97M-V": 1722.9, "Hartree–Fock": 1728.8, "MP2": 1726.5, "CCSD(T)": 1726.6, "ZBL": 1816.5, "Kr–C": 1635.7, "Molière": 2038.1}, {"distance_Å": 0.6, "r²SCAN": 981.6, "LDA": 973.4, "PBE0": 980.2, "ωB97M-V": 981.5, "Hartree–Fock": 988.2, "MP2": 984.3, "CCSD(T)": 984.8, "ZBL": 1023.7, "Kr–C": 905.6, "Molière": 1189.0}, {"distance_Å": 0.7, "r²SCAN": 595.2, "LDA": 588.3, "PBE0": 594.2, "ωB97M-V": 595.1, "Hartree–Fock": 601.8, "MP2": 598.1, "CCSD(T)": 598.5, "ZBL": 608.0, "Kr–C": 528.6, "Molière": 715.9}, {"distance_Å": 0.8, "r²SCAN": 365.9, "LDA": 360.4, "PBE0": 365.2, "ωB97M-V": 365.8, "Hartree–Fock": 371.3, "MP2": 367.9, "CCSD(T)": 368.4, "ZBL": 375.4, "Kr–C": 320.7, "Molière": 440.6}, {"distance_Å": 0.9, "r²SCAN": 227.7, "LDA": 223.4, "PBE0": 227.2, "ωB97M-V": 227.7, "Hartree–Fock": 231.9, "MP2": 228.8, "CCSD(T)": 229.3, "ZBL": 238.9, "Kr–C": 200.3, "Molière": 275.5}, {"distance_Å": 1.0, "r²SCAN": 144.9, "LDA": 141.6, "PBE0": 144.7, "ωB97M-V": 145.0, "Hartree–Fock": 148.4, "MP2": 145.5, "CCSD(T)": 146.0, "ZBL": 155.9, "Kr–C": 127.8, "Molière": 174.5}, {"distance_Å": 1.1, "r²SCAN": 94.43, "LDA": 91.63, "PBE0": 94.27, "ωB97M-V": 94.46, "Hartree–Fock": 97.63, "MP2": 94.76, "CCSD(T)": 95.21, "ZBL": 103.9, "Kr–C": 82.85, "Molière": 111.6}, {"distance_Å": 1.2, "r²SCAN": 62.53, "LDA": 60.1, "PBE0": 62.44, "ωB97M-V": 62.55, "Hartree–Fock": 65.59, "MP2": 62.71, "CCSD(T)": 63.16, "ZBL": 70.64, "Kr–C": 54.4, "Molière": 72.02}, {"distance_Å": 1.3, "r²SCAN": 41.58, "LDA": 39.41, "PBE0": 41.53, "ωB97M-V": 41.59, "Hartree–Fock": 44.57, "MP2": 41.68, "CCSD(T)": 42.13, "ZBL": 48.84, "Kr–C": 36.06, "Molière": 46.78}, {"distance_Å": 1.4, "r²SCAN": 27.38, "LDA": 25.39, "PBE0": 27.34, "ωB97M-V": 27.36, "Hartree–Fock": 30.32, "MP2": 27.42, "CCSD(T)": 27.86, "ZBL": 34.31, "Kr–C": 24.09, "Molière": 30.57}, {"distance_Å": 1.5, "r²SCAN": 17.54, "LDA": 15.72, "PBE0": 17.51, "ωB97M-V": 17.52, "Hartree–Fock": 20.42, "MP2": 17.56, "CCSD(T)": 17.97, "ZBL": 24.46, "Kr–C": 16.2, "Molière": 20.08}, {"distance_Å": 1.6, "r²SCAN": 10.68, "LDA": 8.996, "PBE0": 10.66, "ωB97M-V": 10.66, "Hartree–Fock": 13.49, "MP2": 10.67, "CCSD(T)": 11.06, "ZBL": 17.67, "Kr–C": 10.95, "Molière": 13.25}, {"distance_Å": 1.8, "r²SCAN": 2.649, "LDA": 1.187, "PBE0": 2.641, "ωB97M-V": 2.666, "Hartree–Fock": 5.34, "MP2": 2.609, "CCSD(T)": 2.935, "ZBL": 9.547, "Kr–C": 5.067, "Molière": 5.832}, {"distance_Å": 2.0, "r²SCAN": -0.936, "LDA": -2.245, "PBE0": -0.922, "ωB97M-V": -0.859, "Hartree–Fock": 1.691, "MP2": -0.962, "CCSD(T)": -0.726, "ZBL": 5.366, "Kr–C": 2.376, "Molière": 2.6}, {"distance_Å": 2.2, "r²SCAN": -2.223, "LDA": -3.449, "PBE0": -2.188, "ωB97M-V": -2.084, "Hartree–Fock": 0.235, "MP2": -2.287, "CCSD(T)": -2.083, "ZBL": 3.112, "Kr–C": 1.126, "Molière": 1.17}], "closest_approach": {"about": "The turning point of a head-on collision with that energy in the centre-of-mass frame, by interpolating each method's energies.", "values": [{"energy_eV": 1, "distance_Å": {"r²SCAN": 1.87, "LDA": 1.808, "PBE0": 1.87, "ωB97M-V": 1.872, "Hartree–Fock": 2.065, "MP2": 1.869, "CCSD(T)": 1.883, "ZBL": 2.646, "Kr–C": 2.232, "Molière": 2.24}, "formulas'_errors_in_%_of_r²SCAN's_distance": {"ZBL": 41.4, "Kr–C": 19.3, "Molière": 19.7}, "of_the_methods_but_Hartree–Fock": {"spread_in_%_of_r²SCAN's_distance": 4.0, "against_ZBL": "all stop the atoms closer together"}}, {"energy_eV": 3, "distance_Å": {"r²SCAN": 1.787, "LDA": 1.737, "PBE0": 1.786, "ωB97M-V": 1.787, "Hartree–Fock": 1.909, "MP2": 1.785, "CCSD(T)": 1.798, "ZBL": 2.214, "Kr–C": 1.938, "Molière": 1.964}, "formulas'_errors_in_%_of_r²SCAN's_distance": {"ZBL": 23.9, "Kr–C": 8.5, "Molière": 9.9}, "of_the_methods_but_Hartree–Fock": {"spread_in_%_of_r²SCAN's_distance": 3.4, "against_ZBL": "all stop the atoms closer together"}}, {"energy_eV": 10, "distance_Å": {"r²SCAN": 1.612, "LDA": 1.582, "PBE0": 1.612, "ωB97M-V": 1.612, "Hartree–Fock": 1.668, "MP2": 1.612, "CCSD(T)": 1.619, "ZBL": 1.784, "Kr–C": 1.623, "Molière": 1.668}, "formulas'_errors_in_%_of_r²SCAN's_distance": {"ZBL": 10.7, "Kr–C": 0.7, "Molière": 3.5}, "of_the_methods_but_Hartree–Fock": {"spread_in_%_of_r²SCAN's_distance": 2.3, "against_ZBL": "all stop the atoms closer together"}}, {"energy_eV": 30, "distance_Å": {"r²SCAN": 1.379, "LDA": 1.363, "PBE0": 1.378, "ωB97M-V": 1.378, "Hartree–Fock": 1.403, "MP2": 1.379, "CCSD(T)": 1.382, "ZBL": 1.439, "Kr–C": 1.345, "Molière": 1.404}, "formulas'_errors_in_%_of_r²SCAN's_distance": {"ZBL": 4.4, "Kr–C": -2.4, "Molière": 1.9}, "of_the_methods_but_Hartree–Fock": {"spread_in_%_of_r²SCAN's_distance": 1.4, "against_ZBL": "all stop the atoms closer together"}}, {"energy_eV": 100, "distance_Å": {"r²SCAN": 1.086, "LDA": 1.08, "PBE0": 1.086, "ωB97M-V": 1.086, "Hartree–Fock": 1.094, "MP2": 1.087, "CCSD(T)": 1.088, "ZBL": 1.11, "Kr–C": 1.056, "Molière": 1.125}, "formulas'_errors_in_%_of_r²SCAN's_distance": {"ZBL": 2.2, "Kr–C": -2.8, "Molière": 3.6}, "of_the_methods_but_Hartree–Fock": {"spread_in_%_of_r²SCAN's_distance": 0.8, "against_ZBL": "all stop the atoms closer together"}}, {"energy_eV": 300, "distance_Å": {"r²SCAN": 0.841, "LDA": 0.838, "PBE0": 0.841, "ωB97M-V": 0.841, "Hartree–Fock": 0.845, "MP2": 0.843, "CCSD(T)": 0.843, "ZBL": 0.849, "Kr–C": 0.814, "Molière": 0.882}, "formulas'_errors_in_%_of_r²SCAN's_distance": {"ZBL": 0.9, "Kr–C": -3.3, "Molière": 4.8}, "of_the_methods_but_Hartree–Fock": {"spread_in_%_of_r²SCAN's_distance": 0.6, "against_ZBL": "all stop the atoms closer together"}}, {"energy_eV": 1000, "distance_Å": {"r²SCAN": 0.596, "LDA": 0.595, "PBE0": 0.596, "ωB97M-V": 0.596, "Hartree–Fock": 0.598, "MP2": 0.597, "CCSD(T)": 0.597, "ZBL": 0.604, "Kr–C": 0.583, "Molière": 0.634}, "formulas'_errors_in_%_of_r²SCAN's_distance": {"ZBL": 1.3, "Kr–C": -2.3, "Molière": 6.2}, "of_the_methods_but_Hartree–Fock": {"spread_in_%_of_r²SCAN's_distance": 0.4, "against_ZBL": "all stop the atoms closer together"}}, {"energy_eV": 3000, "distance_Å": {"r²SCAN": 0.4137, "LDA": 0.4131, "PBE0": 0.4136, "ωB97M-V": 0.4137, "Hartree–Fock": 0.4142, "ZBL": 0.4214, "Kr–C": 0.4081, "Molière": 0.4331}, "formulas'_errors_in_%_of_r²SCAN's_distance": {"ZBL": 1.9, "Kr–C": -1.3, "Molière": 4.7}, "of_the_methods_but_Hartree–Fock": {"spread_in_%_of_r²SCAN's_distance": 0.2, "against_ZBL": "all stop the atoms closer together"}}]}, "momentum_transfer_cross_section": {"about": "The classical scattering integral of 1 − cos θ over the impact area, at that energy in the centre-of-mass frame, by our own quadrature. A calculated curve counts only where it's positive, so the pair's attraction is left out. The nuclear stopping is the energy that the moving atom loses to one at rest, integrated over the impact area, and so is that area times half its loss in a head-on collision. It's for the elements' mean masses, and leaves out electronic stopping.", "values": [{"energy_eV": 100, "area_Å²": {"r²SCAN": 4.36, "LDA": 4.3, "PBE0": 4.36, "ωB97M-V": 4.36, "Hartree–Fock": 4.43, "MP2": 4.37, "CCSD(T)": 4.38, "ZBL": 4.53, "Kr–C": 4.07, "Molière": 4.55}, "formulas'_errors_in_%_of_r²SCAN's_area": {"ZBL": 3.7, "Kr–C": -6.7, "Molière": 4.3}, "nuclear_stopping": {"Si on Bi": {"energy_in_the_laboratory_eV": 113, "eV_Å²": {"r²SCAN": 103.0, "ZBL": 107.0}}, "Bi on Si": {"energy_in_the_laboratory_eV": 844, "eV_Å²": {"r²SCAN": 770.0, "ZBL": 798.0}}}}, {"energy_eV": 300, "area_Å²": {"r²SCAN": 2.67, "LDA": 2.64, "PBE0": 2.66, "ωB97M-V": 2.67, "Hartree–Fock": 2.68, "MP2": 2.67, "CCSD(T)": 2.67, "ZBL": 2.72, "Kr–C": 2.49, "Molière": 2.89}, "formulas'_errors_in_%_of_r²SCAN's_area": {"ZBL": 2.0, "Kr–C": -6.4, "Molière": 8.5}, "nuclear_stopping": {"Si on Bi": {"energy_in_the_laboratory_eV": 340, "eV_Å²": {"r²SCAN": 189.0, "ZBL": 193.0}}, "Bi on Si": {"energy_in_the_laboratory_eV": 2532, "eV_Å²": {"r²SCAN": 1410.0, "ZBL": 1440.0}}}}, {"energy_eV": 1000, "area_Å²": {"r²SCAN": 1.42, "LDA": 1.41, "PBE0": 1.42, "ωB97M-V": 1.42, "Hartree–Fock": 1.42, "MP2": 1.42, "CCSD(T)": 1.42, "ZBL": 1.43, "Kr–C": 1.33, "Molière": 1.58}, "formulas'_errors_in_%_of_r²SCAN's_area": {"ZBL": 1.2, "Kr–C": -6.2, "Molière": 11.3}, "nuclear_stopping": {"Si on Bi": {"energy_in_the_laboratory_eV": 1134, "eV_Å²": {"r²SCAN": 336.0, "ZBL": 340.0}}, "Bi on Si": {"energy_in_the_laboratory_eV": 8441, "eV_Å²": {"r²SCAN": 2500.0, "ZBL": 2530.0}}}}, {"energy_eV": 3000, "area_Å²": {"r²SCAN": 0.707, "LDA": 0.704, "PBE0": 0.706, "ωB97M-V": 0.707, "Hartree–Fock": 0.708, "ZBL": 0.729, "Kr–C": 0.682, "Molière": 0.792}, "formulas'_errors_in_%_of_r²SCAN's_area": {"ZBL": 3.1, "Kr–C": -3.6, "Molière": 12.0}, "nuclear_stopping": {"Si on Bi": {"energy_in_the_laboratory_eV": 3403, "eV_Å²": {"r²SCAN": 502.0, "ZBL": 518.0}}, "Bi on Si": {"energy_in_the_laboratory_eV": 25323, "eV_Å²": {"r²SCAN": 3740.0, "ZBL": 3860.0}}}}]}, "electronic_states": {"about": "In r²SCAN. The screening is the energy as a share of the bare nuclei's repulsion. The spin is the excess of electrons with one spin over those with the other, or 2S. Where S² is well over S(S + 1), the determinant mixes several spin states, and its spin needn't be the true ground state's. Other methods' spins are given where their lowest configuration's differs. A dipole is positive if the second atom's end is. The next configuration's energy is over the lowest's, and is given only where one that was run lies within 1 eV. It has to differ in its numbers of σ, π, δ or φ electrons, or of doubly filled orbitals.", "values": [{"distance_Å": 0.25, "screening": 0.161, "electrons": "35 σ, 40 π, 18 δ, 4 φ", "spin": 3, "S²": 3.75, "highest_filled_level_eV": -2.73, "dipole_D": 0.16, "spin_in_other_methods": {"Hartree–Fock": 1}, "next_configuration_eV": 0.8, "starts_tried": 17}, {"distance_Å": 0.3, "screening": 0.125, "electrons": "35 σ, 40 π, 18 δ, 4 φ", "spin": 3, "S²": 3.75, "highest_filled_level_eV": -2.16, "dipole_D": 1.21, "spin_in_other_methods": {"Hartree–Fock": 1}, "next_configuration_eV": 0.5, "starts_tried": 18}, {"distance_Å": 0.35, "screening": 0.0985, "electrons": "35 σ, 40 π, 18 δ, 4 φ", "spin": 3, "S²": 3.76, "highest_filled_level_eV": -2.17, "dipole_D": 2.29, "spin_in_other_methods": {"Hartree–Fock": 1}, "next_configuration_eV": 0.84, "starts_tried": 19}, {"distance_Å": 0.4, "screening": 0.0788, "electrons": "35 σ, 40 π, 18 δ, 4 φ", "spin": 3, "S²": 3.76, "highest_filled_level_eV": -1.99, "dipole_D": 2.73, "next_configuration_eV": 0.63, "starts_tried": 27}, {"distance_Å": 0.45, "screening": 0.0634, "electrons": "35 σ, 41 π, 17 δ, 4 φ", "spin": 3, "S²": 3.75, "highest_filled_level_eV": -2.73, "dipole_D": 0.44, "next_configuration_eV": 0.99, "starts_tried": 25}, {"distance_Å": 0.5, "screening": 0.0515, "electrons": "35 σ, 42 π, 16 δ, 4 φ", "spin": 3, "S²": 3.76, "highest_filled_level_eV": -3.16, "dipole_D": -1.18, "spin_in_other_methods": {"LDA": 1}, "next_configuration_eV": 0.2, "starts_tried": 17}, {"distance_Å": 0.6, "screening": 0.0352, "electrons": "37 σ, 40 π, 16 δ, 4 φ", "spin": 1, "S²": 0.76, "highest_filled_level_eV": -3.2, "dipole_D": 1.46, "next_configuration_eV": 0.65, "starts_tried": 16}, {"distance_Å": 0.7, "screening": 0.0249, "electrons": "37 σ, 40 π, 16 δ, 4 φ", "spin": 1, "S²": 0.75, "highest_filled_level_eV": -3.28, "dipole_D": -0.13, "starts_tried": 7}, {"distance_Å": 0.8, "screening": 0.0175, "electrons": "37 σ, 40 π, 16 δ, 4 φ", "spin": 1, "S²": 0.75, "highest_filled_level_eV": -2.9, "dipole_D": 2.01, "starts_tried": 6}, {"distance_Å": 0.9, "screening": 0.0122, "electrons": "37 σ, 40 π, 16 δ, 4 φ", "spin": 1, "S²": 0.75, "highest_filled_level_eV": -3.09, "dipole_D": 2.02, "starts_tried": 6}, {"distance_Å": 1.0, "screening": 0.00866, "electrons": "37 σ, 40 π, 16 δ, 4 φ", "spin": 1, "S²": 0.75, "highest_filled_level_eV": -3.36, "dipole_D": 1.56, "starts_tried": 6}, {"distance_Å": 1.1, "screening": 0.00621, "electrons": "37 σ, 40 π, 16 δ, 4 φ", "spin": 1, "S²": 0.76, "highest_filled_level_eV": -3.62, "dipole_D": 1.13, "starts_tried": 6}, {"distance_Å": 1.2, "screening": 0.00448, "electrons": "37 σ, 40 π, 16 δ, 4 φ", "spin": 1, "S²": 0.76, "highest_filled_level_eV": -3.89, "dipole_D": 0.79, "starts_tried": 17}, {"distance_Å": 1.3, "screening": 0.00323, "electrons": "37 σ, 40 π, 16 δ, 4 φ", "spin": 1, "S²": 0.76, "highest_filled_level_eV": -4.19, "dipole_D": 0.55, "starts_tried": 17}, {"distance_Å": 1.4, "screening": 0.00229, "electrons": "37 σ, 40 π, 16 δ, 4 φ", "spin": 1, "S²": 0.76, "highest_filled_level_eV": -4.53, "dipole_D": 0.39, "starts_tried": 16}, {"distance_Å": 1.5, "screening": 0.00157, "electrons": "37 σ, 40 π, 16 δ, 4 φ", "spin": 1, "S²": 0.76, "highest_filled_level_eV": -4.89, "dipole_D": 0.31, "starts_tried": 16}, {"distance_Å": 1.6, "screening": 0.00102, "electrons": "37 σ, 40 π, 16 δ, 4 φ", "spin": 1, "S²": 0.76, "highest_filled_level_eV": -5.24, "dipole_D": 0.25, "starts_tried": 16}, {"distance_Å": 1.8, "screening": 0.000285, "electrons": "37 σ, 40 π, 16 δ, 4 φ", "spin": 1, "S²": 0.76, "highest_filled_level_eV": -5.83, "dipole_D": 0.22, "starts_tried": 14}, {"distance_Å": 2.0, "screening": -0.000112, "electrons": "37 σ, 40 π, 16 δ, 4 φ", "spin": 1, "S²": 0.76, "highest_filled_level_eV": -6.04, "dipole_D": 0.23, "next_configuration_eV": 0.91, "starts_tried": 19}, {"distance_Å": 2.2, "screening": -0.000292, "electrons": "37 σ, 40 π, 16 δ, 4 φ", "spin": 1, "S²": 0.76, "highest_filled_level_eV": -5.71, "dipole_D": 0.23, "next_configuration_eV": 0.29, "starts_tried": 26}]}, "convergence_with_the_basis": [{"distance_Å": 0.4, "r²SCAN_eV": {"double_zeta": 3327.6, "triple_zeta": 3295.1, "quadruple_zeta": 3291.5}, "triple_over_quadruple_in_%": 0.1}, {"distance_Å": 0.8, "r²SCAN_eV": {"double_zeta": 370.4, "triple_zeta": 365.9, "quadruple_zeta": 365.2}, "triple_over_quadruple_in_%": 0.2}, {"distance_Å": 1.4, "r²SCAN_eV": {"double_zeta": 27.89, "triple_zeta": 27.38, "quadruple_zeta": 27.29}, "triple_over_quadruple_in_%": 0.3}, {"distance_Å": 1.8, "r²SCAN_eV": {"double_zeta": 2.812, "triple_zeta": 2.649, "quadruple_zeta": 2.617}, "triple_over_quadruple_in_%": 1.2}], "against_VASP": {"about": "How close VASP's PAW files can come. These are other runs than those above: r²SCAN without spin and with Fermi smearing of 0.3 eV, for the pair and its atoms, so that both codes treat spin and occupations alike. The values are free energies. VASP had its PBE-made files, a cubic box of 11 Å and the stated cutoff. Its error is against PySCF with all electrons, and includes those of its frozen cores, its overlapping spheres, its cutoff and its box, and that of PySCF's basis. The box's reached 3.5% in tests with Cs, at 3 eV. VASP's error is given as a percentage only where the all-electron repulsion is over 3 eV. A null is a run that didn't converge or finish, as VASP's may not where its spheres overlap far.", "values": [{"distance_Å": 0.9, "all_electrons_eV": 226.9, "VASP_eV": {"Si and Bi at 400 eV": 124.6, "Si and Bi_d at 400 eV": 149.6, "Si_sv_GW and Bi_sv_GW at 900 eV": 260.7}, "error_in_%": {"Si and Bi at 400 eV": -45.1, "Si and Bi_d at 400 eV": -34.1, "Si_sv_GW and Bi_sv_GW at 900 eV": 14.9}}, {"distance_Å": 1.0, "all_electrons_eV": 144.1, "VASP_eV": {"Si and Bi at 400 eV": 94.74, "Si and Bi_d at 400 eV": 109.6, "Si_sv_GW and Bi_sv_GW at 900 eV": 163.7}, "error_in_%": {"Si and Bi at 400 eV": -34.3, "Si and Bi_d at 400 eV": -23.9, "Si_sv_GW and Bi_sv_GW at 900 eV": 13.6}}, {"distance_Å": 1.1, "all_electrons_eV": 93.6, "VASP_eV": {"Si and Bi at 400 eV": 71.0, "Si and Bi_d at 400 eV": 80.22, "Si_sv_GW and Bi_sv_GW at 900 eV": 103.5}, "error_in_%": {"Si and Bi at 400 eV": -24.1, "Si and Bi_d at 400 eV": -14.3, "Si_sv_GW and Bi_sv_GW at 900 eV": 10.6}}, {"distance_Å": 1.2, "all_electrons_eV": 61.67, "VASP_eV": {"Si and Bi at 400 eV": 52.4, "Si and Bi_d at 400 eV": 57.89, "Si_sv_GW and Bi_sv_GW at 900 eV": 65.99}, "error_in_%": {"Si and Bi at 400 eV": -15.0, "Si and Bi_d at 400 eV": -6.1, "Si_sv_GW and Bi_sv_GW at 900 eV": 7.0}}, {"distance_Å": 1.3, "all_electrons_eV": 40.71, "VASP_eV": {"Si and Bi at 400 eV": 37.73, "Si and Bi_d at 400 eV": 40.44, "Si_sv_GW and Bi_sv_GW at 900 eV": 42.33}, "error_in_%": {"Si and Bi at 400 eV": -7.3, "Si and Bi_d at 400 eV": -0.7, "Si_sv_GW and Bi_sv_GW at 900 eV": 4.0}}, {"distance_Å": 1.4, "all_electrons_eV": 26.49, "VASP_eV": {"Si and Bi at 400 eV": 26.09, "Si and Bi_d at 400 eV": 26.96, "Si_sv_GW and Bi_sv_GW at 900 eV": 27.14}, "error_in_%": {"Si and Bi at 400 eV": -1.5, "Si and Bi_d at 400 eV": 1.8, "Si_sv_GW and Bi_sv_GW at 900 eV": 2.5}}, {"distance_Å": 1.5, "all_electrons_eV": 16.65, "VASP_eV": {"Si and Bi at 400 eV": 17.03, "Si and Bi_d at 400 eV": 16.99, "Si_sv_GW and Bi_sv_GW at 900 eV": 17.03}, "error_in_%": {"Si and Bi at 400 eV": 2.3, "Si and Bi_d at 400 eV": 2.1, "Si_sv_GW and Bi_sv_GW at 900 eV": 2.3}}, {"distance_Å": 1.6, "all_electrons_eV": 9.782, "VASP_eV": {"Si and Bi at 400 eV": 10.25, "Si and Bi_d at 400 eV": 9.917, "Si_sv_GW and Bi_sv_GW at 900 eV": 10.02}, "error_in_%": {"Si and Bi at 400 eV": 4.7, "Si and Bi_d at 400 eV": 1.4, "Si_sv_GW and Bi_sv_GW at 900 eV": 2.5}}, {"distance_Å": 1.8, "all_electrons_eV": 1.74, "VASP_eV": {"Si and Bi at 400 eV": 2.018, "Si and Bi_d at 400 eV": 1.722, "Si_sv_GW and Bi_sv_GW at 900 eV": 1.812}}, {"distance_Å": 2.0, "all_electrons_eV": -1.93, "VASP_eV": {"Si and Bi at 400 eV": -1.766, "Si and Bi_d at 400 eV": -1.944, "Si_sv_GW and Bi_sv_GW at 900 eV": -1.902}}, {"distance_Å": 2.2, "all_electrons_eV": -3.436, "VASP_eV": {"Si and Bi at 400 eV": -3.346, "Si and Bi_d at 400 eV": -3.439, "Si_sv_GW and Bi_sv_GW at 900 eV": -3.424}}]}, "run_times": ["a free atom's levels in PySCF, in r²SCAN and then Hartree–Fock, to choose its frozen core, 2 runs (1 atoms): 2 to 11 s each on 16 vCPUs (AMD EPYC, Intel Xeon).", "all-electron runs of a free atom in PySCF: a search of its configurations in r²SCAN, and then LDA, PBE0, ωB97M-V, Hartree–Fock, MP2 and CCSD(T), 2 runs (1 atoms): 9 to 89 s each on 16 vCPUs (AMD EPYC).", "all-electron runs of the pair at each distance in PySCF: a search of its configurations in r²SCAN, and then LDA, PBE0, ωB97M-V, Hartree–Fock, MP2 and CCSD(T) (2 atoms): 2,976 s on 32 vCPUs (AMD EPYC).", "a search of the pair's configurations, in all-electron Hartree–Fock in PySCF (2 atoms): 1,302 s on 16 vCPUs (Intel Xeon).", "all-electron r²SCAN single points without spin in PySCF, of the pair and its atoms (2 atoms): 127 s on 16 vCPUs (AMD EPYC)."]}